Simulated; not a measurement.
{"series": "Grain boundaries in Nb (bcc): symmetric tilt about [001]", "what_changes": "the tilt angle, which is 0° on (100)", "about": "These values are gathered from the members' own records, and the series may have further members that aren't given here. A pair of members is compared in the methods that have both. The methods disagree on it if two put it in opposite orders, each by more than any stated margin, and it's otherwise too close to tell if one is within that margin. Signs are counted likewise. A percentage is null where the mean size is within the margin. Agreement between methods doesn't show that they're right.", "quantities": [{"quantity": "the boundary's energy, in J/m²", "methods_and_checks": ["DFT at 0 K in the DFT code, on the lowest form that a search with potentials found, but for any that was set aside. r²SCAN relaxed it, and PBEsol and RPBE are single points, scaled to their own bulk volumes. The parted faces keep the boundary's repeat, with no larger reconstruction, and may keep part of the boundary. This sort missed its lab check, of clean boundaries in metals. The median of three of our higher-energy boundaries stood for a polycrystal. The energies were measured hot, and ours are at 0 K. Works of separation are unchecked."], "members": [{"member": "12.7°, Σ41 (910)[001] symmetric tilt boundary", "note": "The grains are distorted even in their middles (an atom's neighbours lie up to 0.21 Å from their places), so the two boundaries interact. ", "r²SCAN": 0.681, "PBEsol": 0.742, "RPBE": 0.681}, {"member": "22.6°, Σ13 (510)[001] symmetric tilt boundary", "r²SCAN": 1.105, "PBEsol": 1.162, "RPBE": 1.064}, {"member": "28.1°, Σ17 (410)[001] symmetric tilt boundary", "note": "With all its atoms free, the cleaved cell's thin grains or its second boundary changed, and r²SCAN's work of separation was 3.77 J/m². So the half of it around that boundary was held, which can leave the work a few per cent high. The grains are distorted even in their middles (an atom's neighbours lie up to 0.19 Å from their places), so the two boundaries interact. ", "r²SCAN": 1.182, "PBEsol": 1.248, "RPBE": 1.145}, {"member": "36.9°, Σ5 (310)[001] symmetric tilt boundary", "r²SCAN": 1.189, "PBEsol": 1.245, "RPBE": 1.138}, {"member": "46.4°, Σ29 (730)[001] symmetric tilt boundary", "note": "The grains are distorted even in their middles (an atom's neighbours lie up to 0.16 Å from their places), so the two boundaries interact. ", "r²SCAN": 1.238, "PBEsol": 1.342, "RPBE": 1.218}, {"member": "53.1°, Σ5 (210)[001] symmetric tilt boundary", "r²SCAN": 1.2, "PBEsol": 1.29, "RPBE": 1.16}, {"member": "61.9°, Σ17 (530)[001] symmetric tilt boundary", "note": "The grains are distorted even in their middles (an atom's neighbours lie up to 0.13 Å from their places), so the two boundaries interact. ", "r²SCAN": 1.072, "PBEsol": 1.17, "RPBE": 1.053}, {"member": "67.4°, Σ13 (320)[001] symmetric tilt boundary", "r²SCAN": 0.923, "PBEsol": 0.999, "RPBE": 0.904}, {"member": "71.1°, Σ37 (750)[001] symmetric tilt boundary", "r²SCAN": 0.802, "PBEsol": 0.868, "RPBE": 0.787}, {"member": "73.7°, Σ25 (430)[001] symmetric tilt boundary", "note": "With all its atoms free, the cleaved cell's thin grains or its second boundary changed, and r²SCAN's work of separation was 3.88 J/m². So the half of it around that boundary was held, which can leave the work a few per cent high. The grains are distorted even in their middles (an atom's neighbours lie up to 0.13 Å from their places), so the two boundaries interact. ", "r²SCAN": 0.705, "PBEsol": 0.775, "RPBE": 0.701}], "agreement": {"margin": 0.02, "all methods": {"on_each_member's_sign": {"agree": 10, "disagree": 0}, "on_each_pair's_order": {"agree": 40, "disagree": 0, "too_close_to_tell": 5}}, "PBEsol against r²SCAN": {"on_each_member's_sign": {"agree": 10, "disagree": 0}, "on_each_pair's_order": {"agree": 41, "disagree": 0, "too_close_to_tell": 4}, "mean_difference": 0.0744, "mean_absolute_difference_as_percent_of_the_mean_size": 7.4, "mean_absolute_difference_in_changes_between_members_as_percent_of_their_mean_size": 8.0}, "RPBE against r²SCAN": {"on_each_member's_sign": {"agree": 10, "disagree": 0}, "on_each_pair's_order": {"agree": 40, "disagree": 0, "too_close_to_tell": 5}, "mean_difference": -0.0246, "mean_absolute_difference_as_percent_of_the_mean_size": 2.4, "mean_absolute_difference_in_changes_between_members_as_percent_of_their_mean_size": 8.0}}}, {"quantity": "the work of separation, in J/m²", "methods_and_checks": ["DFT at 0 K in the DFT code, on the lowest form that a search with potentials found, but for any that was set aside. r²SCAN relaxed it, and PBEsol and RPBE are single points, scaled to their own bulk volumes. The parted faces keep the boundary's repeat, with no larger reconstruction, and may keep part of the boundary. This sort missed its lab check, of clean boundaries in metals. The median of three of our higher-energy boundaries stood for a polycrystal. The energies were measured hot, and ours are at 0 K. Works of separation are unchecked."], "members": [{"member": "12.7°, Σ41 (910)[001] symmetric tilt boundary", "note": "The grains are distorted even in their middles (an atom's neighbours lie up to 0.21 Å from their places), so the two boundaries interact. ", "r²SCAN": 4.3, "PBEsol": 4.59, "RPBE": 3.71}, {"member": "22.6°, Σ13 (510)[001] symmetric tilt boundary", "r²SCAN": 3.84, "PBEsol": 4.13, "RPBE": 3.29}, {"member": "28.1°, Σ17 (410)[001] symmetric tilt boundary", "note": "With all its atoms free, the cleaved cell's thin grains or its second boundary changed, and r²SCAN's work of separation was 3.77 J/m². So the half of it around that boundary was held, which can leave the work a few per cent high. The grains are distorted even in their middles (an atom's neighbours lie up to 0.19 Å from their places), so the two boundaries interact. ", "r²SCAN": 3.78, "PBEsol": 4.05, "RPBE": 3.23}, {"member": "36.9°, Σ5 (310)[001] symmetric tilt boundary", "r²SCAN": 3.65, "PBEsol": 3.91, "RPBE": 3.1}, {"member": "46.4°, Σ29 (730)[001] symmetric tilt boundary", "note": "The grains are distorted even in their middles (an atom's neighbours lie up to 0.16 Å from their places), so the two boundaries interact. ", "r²SCAN": 3.57, "PBEsol": 3.76, "RPBE": 3.01}, {"member": "53.1°, Σ5 (210)[001] symmetric tilt boundary", "r²SCAN": 3.57, "PBEsol": 3.78, "RPBE": 3.04}, {"member": "61.9°, Σ17 (530)[001] symmetric tilt boundary", "note": "The grains are distorted even in their middles (an atom's neighbours lie up to 0.13 Å from their places), so the two boundaries interact. ", "r²SCAN": 3.67, "PBEsol": 3.84, "RPBE": 3.11}, {"member": "67.4°, Σ13 (320)[001] symmetric tilt boundary", "r²SCAN": 3.75, "PBEsol": 3.94, "RPBE": 3.21}, {"member": "71.1°, Σ37 (750)[001] symmetric tilt boundary", "r²SCAN": 3.84, "PBEsol": 4.01, "RPBE": 3.28}, {"member": "73.7°, Σ25 (430)[001] symmetric tilt boundary", "note": "With all its atoms free, the cleaved cell's thin grains or its second boundary changed, and r²SCAN's work of separation was 3.88 J/m². So the half of it around that boundary was held, which can leave the work a few per cent high. The grains are distorted even in their middles (an atom's neighbours lie up to 0.13 Å from their places), so the two boundaries interact. ", "r²SCAN": 3.91, "PBEsol": 4.09, "RPBE": 3.35}], "agreement": {"margin": 0.04, "all methods": {"on_each_member's_sign": {"agree": 10, "disagree": 0}, "on_each_pair's_order": {"agree": 37, "disagree": 0, "too_close_to_tell": 8}}, "PBEsol against r²SCAN": {"on_each_member's_sign": {"agree": 10, "disagree": 0}, "on_each_pair's_order": {"agree": 37, "disagree": 0, "too_close_to_tell": 8}, "mean_difference": 0.222, "mean_absolute_difference_as_percent_of_the_mean_size": 5.9, "mean_absolute_difference_in_changes_between_members_as_percent_of_their_mean_size": 24.9}, "RPBE against r²SCAN": {"on_each_member's_sign": {"agree": 10, "disagree": 0}, "on_each_pair's_order": {"agree": 41, "disagree": 0, "too_close_to_tell": 4}, "mean_difference": -0.555, "mean_absolute_difference_as_percent_of_the_mean_size": 14.7, "mean_absolute_difference_in_changes_between_members_as_percent_of_their_mean_size": 7.4}}}, {"quantity": "the excess volume, in Å³/Å²", "methods_and_checks": ["DFT at 0 K in the DFT code, on the lowest form that a search with potentials found, but for any that was set aside. r²SCAN relaxed it, and PBEsol and RPBE are single points, scaled to their own bulk volumes. The parted faces keep the boundary's repeat, with no larger reconstruction, and may keep part of the boundary. This sort missed its lab check, of clean boundaries in metals. The median of three of our higher-energy boundaries stood for a polycrystal. The energies were measured hot, and ours are at 0 K. Works of separation are unchecked."], "members": [{"member": "12.7°, Σ41 (910)[001] symmetric tilt boundary", "note": "The grains are distorted even in their middles (an atom's neighbours lie up to 0.21 Å from their places), so the two boundaries interact. ", "r²SCAN": 0.07}, {"member": "22.6°, Σ13 (510)[001] symmetric tilt boundary", "r²SCAN": 0.14}, {"member": "28.1°, Σ17 (410)[001] symmetric tilt boundary", "note": "With all its atoms free, the cleaved cell's thin grains or its second boundary changed, and r²SCAN's work of separation was 3.77 J/m². So the half of it around that boundary was held, which can leave the work a few per cent high. The grains are distorted even in their middles (an atom's neighbours lie up to 0.19 Å from their places), so the two boundaries interact. ", "r²SCAN": 0.13}, {"member": "36.9°, Σ5 (310)[001] symmetric tilt boundary", "r²SCAN": 0.21}, {"member": "46.4°, Σ29 (730)[001] symmetric tilt boundary", "note": "The grains are distorted even in their middles (an atom's neighbours lie up to 0.16 Å from their places), so the two boundaries interact. ", "r²SCAN": 0.26}, {"member": "53.1°, Σ5 (210)[001] symmetric tilt boundary", "r²SCAN": 0.16}, {"member": "61.9°, Σ17 (530)[001] symmetric tilt boundary", "note": "The grains are distorted even in their middles (an atom's neighbours lie up to 0.13 Å from their places), so the two boundaries interact. ", "r²SCAN": 0.19}, {"member": "67.4°, Σ13 (320)[001] symmetric tilt boundary", "r²SCAN": 0.16}, {"member": "71.1°, Σ37 (750)[001] symmetric tilt boundary", "r²SCAN": 0.15}, {"member": "73.7°, Σ25 (430)[001] symmetric tilt boundary", "note": "With all its atoms free, the cleaved cell's thin grains or its second boundary changed, and r²SCAN's work of separation was 3.88 J/m². So the half of it around that boundary was held, which can leave the work a few per cent high. The grains are distorted even in their middles (an atom's neighbours lie up to 0.13 Å from their places), so the two boundaries interact. ", "r²SCAN": 0.13}]}]}